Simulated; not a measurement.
{"material": "amorphous B₀.₉Al₀.₁O₁.₂₉N₀.₁₄ on GaN", "family": "amorphous insulators on GaN and silicon carbide", "design": {"channel": "GaN", "host": "B", "guest": "Al", "share": 0.1, "nitrogen": 0.1}, "what": "one cell of amorphous B₀.₉Al₀.₁O₁.₂₉N₀.₁₄", "formula": "Al6B50N8O72", "method": "Quenched from the melt with the learned potential PET-MAD, which also gave the vibrations, and relaxed with its cell in r²SCAN (our DFT code). The gap with vibrations is from one snapshot, so its difference from the gap at rest is noisy. A gap is at Γ. It passes over one filled level for every 20 anions, and up to as many empty ones that are spread over fewer than ten atoms. The optical permittivity is from r²SCAN in VASP.", "check_against_measurements": {"summary": "Barriers for holes were compared with 18 photoemission values from three groups, mostly of simple oxides on GaN. A change of insulator within one group's values was 0.63 eV off, against 1.03 eV for predicting no change, but among the metal oxides alone it was hardly better than predicting no change. Barriers for electrons failed the same check (1.6 eV off, no better than no change), and oxynitrides, the interface's own dipole and the other properties are unchecked.", "properties": {"barrier for holes": {"bar": "missed, with an error in a change of 0.63 eV, where 0.5 was allowed and predicting no change gives 1.03", "least_change_taken_as_resolved": "0.65 eV"}}, "failed": {"barrier for electrons": "an error in a change of 1.63 eV, against a bar of 0.50 and 1.60 for predicting no change"}}, "known_limit": "Against 12 measured cases on GaN and SiC, ten of this method's conduction edges were within about 0.8 eV, as often high as low. MgO's was about 3 eV too low, and that of an oxide of Al and Ti 1.5 eV too high. So a change in the barrier for electrons between insulators was no better than predicting none.", "caveats": ["By our own rule, a cell is partly crystallised if its cations' strongest Bragg peak is over half a perfect crystal's. Glassy ones have 0.15 to 0.4 of it, and some lie between.", "The hybrid's gaps of these glasses can miss those of real films by about 2 eV either way. Silica's is 9.9 eV against a measured 8.9 (Afanas'ev and Stesmans, 2000), and MgO's barriers on GaN are 2.3 eV for holes and 0.1 for electrons, against a measured 1.2 and 2.8 (Supardan and colleagues, 2019)."], "quench_ps": 13.8, "partly_crystallised": false, "density_g_cm3": 1.642, "optical_permittivity_zz": 2.112, "gap_ev": {"r2scan": 5.879, "hse06": 6.767, "dielectric_dependent_pbe0": 9.566, "dielectric_dependent_pbe0_with_vibrations": 9.255}, "cations": {"Al": {"anions_around": 4.0, "median_bond_angstrom": 1.741}, "B": {"anions_around": 3.02, "median_bond_angstrom": 1.372}}, "largest_force_left_ev_angstrom": 0.053, "structure_from_learned_potential": {"lattice_angstrom": [[12.313, 0.0, 0.0], [0.0, 12.313, 0.0], [0.0, 0.0, 12.313]], "sites_fractional": [["B", 0.6284, 0.8522, 0.0638], ["O", 0.9443, 0.1116, 0.202], ["Al", 0.1051, 0.6, 0.3413], ["O", 0.8302, 0.6447, 0.0018], ["O", 0.9098, 0.6088, 0.8323], ["Al", 0.587, 0.4908, 0.9507], ["B", 0.5675, 0.3358, 0.6316], ["O", 0.8748, 0.9373, 0.7626], ["N", 0.5364, 0.8055, 0.0111], ["O", 0.5772, 0.4433, 0.5971], ["B", 0.8025, 0.8755, 0.8186], ["O", 0.7892, 0.3233, 0.8687], ["O", 0.5705, 0.2513, 0.3709], ["O", 0.2184, 0.715, 0.526], ["B", 0.5372, 0.385, 0.8187], ["B", 0.8857, 0.2727, 0.8449], ["O", 0.3537, 0.8224, 0.9372], ["B", 0.2285, 0.0794, 0.5945], ["O", 0.4301, 0.3167, 0.2667], ["O", 0.2047, 0.7879, 0.7039], ["B", 0.83, 0.6017, 0.5252], ["Al", 0.041, 0.0145, 0.1927], ["O", 0.7399, 0.657, 0.545], ["B", 0.9669, 0.3425, 0.1262], ["O", 0.3948, 0.709, 0.445], ["B", 0.4423, 0.7177, 0.5482], ["B", 0.6293, 0.2865, 0.4569], ["Al", 0.6665, 0.9415, 0.3259], ["O", 0.9312, 0.6515, 0.5397], ["B", 0.5811, 0.703, 0.043], ["O", 0.0643, 0.9162, 0.7216], ["O", 0.0816, 0.9684, 0.0693], ["O", 0.2444, 0.2724, 0.7477], ["O", 0.608, 0.3037, 0.1866], ["B", 0.9302, 0.1548, 0.4454], ["O", 0.821, 0.341, 0.6047], ["O", 0.834, 0.4948, 0.494], ["O", 0.1098, 0.4048, 0.7917], ["O", 0.7252, 0.2573, 0.039], ["B", 0.308, 0.1817, 0.7469], ["O", 0.5955, 0.2564, 0.5599], ["B", 0.0995, 0.8114, 0.7241], ["O", 0.1251, 0.1149, 0.6114], ["B", 0.0116, 0.582, 0.5678], ["O", 0.1664, 0.0324, 0.2593], ["O", 0.1452, 0.2604, 0.9125], ["B", 0.8594, 0.6831, 0.9015], ["B", 0.2658, 0.7481, 0.6219], ["O", 0.9158, 0.2452, 0.7425], ["O", 0.1646, 0.8434, 0.3018], ["B", 0.2701, 0.89, 0.9128], ["B", 0.8677, 0.8454, 0.2363], ["O", 0.8363, 0.7874, 0.8778], ["O", 0.0033, 0.966, 0.8981], ["O", 0.0564, 0.2902, 0.0813], ["B", 0.7883, 0.3957, 0.5132], ["B", 0.4875, 0.1284, 0.0259], ["B", 0.0356, 0.1209, 0.5489], ["O", 0.7867, 0.8721, 0.3011], ["Al", 0.6295, 0.6937, 0.6164], ["B", 0.9894, 0.6317, 0.7589], ["B", 0.8875, 0.2576, 0.6355], ["O", 0.9166, 0.3027, 0.2172], ["B", 0.3175, 0.4293, 0.4608], ["O", 0.5115, 0.617, 0.5765], ["N", 0.216, 0.4068, 0.4194], ["O", 0.6771, 0.7487, 0.0983], ["B", 0.6392, 0.2344, 0.107], ["O", 0.0205, 0.0833, 0.4423], ["O", 0.8724, 0.1929, 0.363], ["B", 0.1674, 0.3106, 0.8172], ["O", 0.0727, 0.5352, 0.4806], ["O", 0.3927, 0.3932, 0.0899], ["B", 0.2857, 0.6854, 0.4381], ["Al", 0.8208, 0.5185, 0.077], ["O", 0.6412, 0.7354, 0.7474], ["B", 0.9817, 0.9401, 0.7938], ["B", 0.0935, 0.4522, 0.6939], ["O", 0.0254, 0.7101, 0.3112], ["O", 0.9796, 0.8888, 0.2576], ["O", 0.2412, 0.6338, 0.3543], ["B", 0.4451, 0.925, 0.3459], ["O", 0.1654, 0.862, 0.934], ["N", 0.4028, 0.4645, 0.5093], ["O", 0.1362, 0.4018, 0.6021], ["O", 0.6441, 0.9348, 0.4665], ["B", 0.0575, 0.8111, 0.2911], ["O", 0.289, 0.9911, 0.8688], ["B", 0.1909, 0.4208, 0.2994], ["O", 0.1011, 0.4775, 0.2735], ["O", 0.2507, 0.0059, 0.5114], ["O", 0.6683, 0.9467, 0.0904], ["O", 0.9275, 0.432, 0.0777], ["B", 0.643, 0.0446, 0.1424], ["B", 0.1393, 0.4437, 0.5015], ["O", 0.0261, 0.7349, 0.7569], ["N", 0.5043, 0.3686, 0.9307], ["B", 0.0517, 0.2679, 0.9736], ["B", 0.7467, 0.3393, 0.9696], ["B", 0.3717, 0.0617, 0.8883], ["O", 0.3109, 0.1152, 0.6566], ["O", 0.5243, 0.9035, 0.2797], ["O", 0.6947, 0.9036, 0.8192], ["B", 0.2118, 0.9433, 0.2936], ["B", 0.0848, 0.9341, 0.9677], ["O", 0.5898, 0.4836, 0.8088], ["O", 0.3741, 0.7427, 0.6363], ["O", 0.5294, 0.3127, 0.7325], ["O", 0.542, 0.7963, 0.5528], ["O", 0.508, 0.8538, 0.8234], ["O", 0.4211, 0.2166, 0.0328], ["B", 0.7896, 0.7003, 0.123], ["O", 0.7152, 0.3547, 0.4409], ["B", 0.4629, 0.8325, 0.9221], ["B", 0.3369, 0.9696, 0.4578], ["O", 0.7185, 0.446, 0.0009], ["B", 0.5494, 0.8969, 0.5018], ["B", 0.4943, 0.5056, 0.56], ["O", 0.3233, 0.9469, 0.3389], ["N", 0.9359, 0.1837, 0.5601], ["O", 0.2577, 0.3828, 0.222], ["B", 0.5371, 0.29, 0.273], ["O", 0.449, 0.041, 0.9671], ["N", 0.033, 0.5518, 0.6782], ["B", 0.9128, 0.1995, 0.2564], ["O", 0.7811, 0.6049, 0.1798], ["B", 0.3613, 0.3628, 0.1913], ["N", 0.5875, 0.1297, 0.0854], ["B", 0.6147, 0.8295, 0.7968], ["O", 0.9519, 0.2481, 0.9296], ["O", 0.6743, 0.0584, 0.2457], ["N", 0.448, 0.9447, 0.4631], ["O", 0.8641, 0.7826, 0.1469], ["O", 0.3738, 0.1559, 0.8312], ["O", 0.5585, 0.6016, 0.0281], ["B", 0.439, 0.3249, 0.0133]]}, "structure_after_r2scan": {"lattice_angstrom": [[11.784, 0.588, 0.367], [0.588, 12.899, -0.519], [0.367, -0.519, 13.151]], "sites_fractional": [["B", 0.588, 0.8591, 0.0906], ["O", 0.9484, 0.1121, 0.2596], ["Al", 0.1195, 0.6105, 0.3302], ["O", 0.9389, 0.5152, 0.9647], ["O", 0.9652, 0.5503, 0.7928], ["Al", 0.6073, 0.5048, 0.9556], ["B", 0.526, 0.393, 0.643], ["O", 0.8321, 0.7873, 0.8058], ["N", 0.4985, 0.806, 0.0517], ["O", 0.5012, 0.4956, 0.6266], ["B", 0.7675, 0.7285, 0.8629], ["O", 0.7773, 0.298, 0.8724], ["O", 0.6117, 0.2962, 0.3853], ["O", 0.2144, 0.714, 0.5088], ["B", 0.5415, 0.4208, 0.8236], ["B", 0.8905, 0.2911, 0.8414], ["O", 0.3089, 0.8492, 0.9956], ["B", 0.1957, 0.0365, 0.6187], ["O", 0.4728, 0.3716, 0.2807], ["O", 0.1688, 0.8093, 0.6698], ["B", 0.8503, 0.6141, 0.5478], ["Al", 0.015, 0.0017, 0.1951], ["O", 0.7555, 0.6792, 0.561], ["B", 0.0061, 0.3286, 0.1265], ["O", 0.3951, 0.7353, 0.4256], ["B", 0.4396, 0.7437, 0.5229], ["B", 0.6219, 0.3483, 0.4786], ["Al", 0.6368, 0.9581, 0.3174], ["O", 0.9579, 0.6499, 0.537], ["B", 0.5669, 0.7102, 0.0603], ["O", 0.9973, 0.8689, 0.7618], ["O", 0.9836, 0.9799, 0.0718], ["O", 0.2463, 0.2282, 0.7217], ["O", 0.6464, 0.272, 0.2072], ["B", 0.9842, 0.2158, 0.453], ["O", 0.8033, 0.3636, 0.6288], ["O", 0.8544, 0.5075, 0.5461], ["O", 0.1766, 0.4064, 0.7249], ["O", 0.6967, 0.253, 0.0282], ["B", 0.2863, 0.1332, 0.751], ["O", 0.5639, 0.3209, 0.5631], ["B", 0.0786, 0.7897, 0.7297], ["O", 0.0922, 0.0942, 0.6345], ["B", 0.051, 0.5806, 0.5447], ["O", 0.1592, 0.9827, 0.2224], ["O", 0.158, 0.3189, 0.874], ["B", 0.9087, 0.5703, 0.888], ["B", 0.248, 0.7651, 0.5964], ["O", 0.9281, 0.2798, 0.7416], ["O", 0.1313, 0.8544, 0.3404], ["B", 0.2244, 0.9123, 0.9584], ["B", 0.8551, 0.8439, 0.224], ["O", 0.8102, 0.6396, 0.902], ["O", 0.9196, 0.8816, 0.934], ["O", 0.0879, 0.3234, 0.0452], ["B", 0.7852, 0.4292, 0.5534], ["B", 0.4824, 0.1416, 0.0126], ["B", 0.0435, 0.1452, 0.5601], ["O", 0.7635, 0.8881, 0.2759], ["Al", 0.619, 0.7205, 0.6015], ["B", 0.0382, 0.5987, 0.7357], ["B", 0.8935, 0.2947, 0.6456], ["O", 0.0279, 0.2586, 0.1978], ["B", 0.401, 0.4354, 0.3782], ["O", 0.5129, 0.6457, 0.5444], ["N", 0.2792, 0.4314, 0.365], ["O", 0.6613, 0.7583, 0.1122], ["B", 0.628, 0.2315, 0.1103], ["O", 0.0673, 0.1287, 0.4541], ["O", 0.9538, 0.2638, 0.3711], ["B", 0.1931, 0.317, 0.774], ["O", 0.1111, 0.5368, 0.4517], ["O", 0.4917, 0.3515, 0.0991], ["B", 0.289, 0.7006, 0.42], ["Al", 0.8487, 0.4889, 0.0667], ["O", 0.5869, 0.7634, 0.7248], ["B", 0.9171, 0.8458, 0.8346], ["B", 0.1629, 0.4515, 0.6367], ["O", 0.0176, 0.7131, 0.3134], ["O", 0.9651, 0.8785, 0.2491], ["O", 0.2525, 0.6566, 0.3348], ["B", 0.4205, 0.9311, 0.3483], ["O", 0.1186, 0.8791, 0.9538], ["N", 0.4572, 0.4873, 0.4467], ["O", 0.2189, 0.4129, 0.5438], ["O", 0.6274, 0.9491, 0.4495], ["B", 0.0387, 0.811, 0.3026], ["O", 0.2448, 0.0061, 0.924], ["B", 0.2376, 0.4457, 0.2634], ["O", 0.1369, 0.4976, 0.249], ["O", 0.2152, 0.9725, 0.5284], ["O", 0.619, 0.9534, 0.0996], ["O", 0.9111, 0.3956, 0.136], ["B", 0.5979, 0.0545, 0.1508], ["B", 0.2053, 0.4577, 0.455], ["O", 0.0667, 0.6946, 0.768], ["N", 0.5101, 0.4048, 0.9292], ["B", 0.0699, 0.314, 0.9443], ["B", 0.735, 0.3256, 0.9709], ["B", 0.3377, 0.0617, 0.9154], ["O", 0.2777, 0.0458, 0.685], ["O", 0.5031, 0.9068, 0.2789], ["O", 0.6547, 0.7586, 0.8889], ["B", 0.1893, 0.9284, 0.2982], ["B", 0.0088, 0.9166, 0.9867], ["O", 0.6109, 0.5012, 0.8214], ["O", 0.3591, 0.7774, 0.606], ["O", 0.5124, 0.3627, 0.7391], ["O", 0.5387, 0.8155, 0.5307], ["O", 0.4611, 0.8163, 0.8705], ["O", 0.4578, 0.2305, 0.9649], ["B", 0.7717, 0.7052, 0.1303], ["O", 0.7042, 0.4173, 0.4852], ["B", 0.4217, 0.8268, 0.9707], ["B", 0.3054, 0.9568, 0.4634], ["O", 0.7285, 0.4322, 0.007], ["B", 0.535, 0.9104, 0.4871], ["B", 0.4871, 0.5388, 0.5348], ["O", 0.2927, 0.9439, 0.35], ["N", 0.9586, 0.2338, 0.5632], ["O", 0.3123, 0.4098, 0.1804], ["B", 0.5828, 0.3105, 0.2912], ["O", 0.4201, 0.0587, 0.986], ["N", 0.088, 0.5462, 0.6376], ["B", 0.9748, 0.211, 0.2731], ["O", 0.7806, 0.6034, 0.1285], ["B", 0.4228, 0.3773, 0.1828], ["N", 0.5622, 0.1405, 0.0919], ["B", 0.5679, 0.7796, 0.8252], ["O", 0.9634, 0.2904, 0.9181], ["O", 0.6203, 0.0679, 0.2491], ["N", 0.4241, 0.9537, 0.4576], ["O", 0.859, 0.7655, 0.1486], ["O", 0.3432, 0.1231, 0.8365], ["O", 0.5611, 0.6122, 0.0364], ["B", 0.4801, 0.3298, 0.9914]]}, "run_times": ["r²SCAN and HSE06 on the channel's crystal in our DFT code (4 atoms): 11 s on 16 vCPUs (Intel Xeon).", "melt, quench and vibrations of the glass with PET-MAD, 6 runs (136 atoms): 2,323 to 4,282 s each on 4 vCPUs (AMD EPYC).", "r²SCAN relaxation of the glass in our DFT code, 6 runs (136 atoms): 368 to 772 s each on 16 vCPUs (Intel Xeon).", "levels of the glass in our DFT code, once with HSE06 and twice with dielectric-dependent PBE0, 6 runs (136 atoms): 414 to 582 s each on 16 vCPUs (Intel Xeon).", "melt and quench of the insulator on the channel with PET-MAD, 10 runs (320 atoms): 1,264 to 1,703 s each on 16 vCPUs (AMD EPYC, Intel Xeon).", "r²SCAN relaxation of the stack in our DFT code, 10 runs (410 atoms): 531 to 2,457 s each on 16 vCPUs (Intel Xeon)."]}